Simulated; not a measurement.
{"formula": "Ba2SnTe5", "space_group": "Pnma", "property": "surface energy and work function", "of": {"face": "(0 1 0)", "termination": "half a plane of SnTe, with Te at 2.54 Å beneath it as cut"}, "method": {"name": "r²SCAN+rVV10 on a slab", "program": "dft", "known_error": "In our r²SCAN tests, work functions were 0.2 eV too low on average and up to 0.7 (37 faces of 16 crystals), and five elements' mean surface energies within 21% of measurement; compounds' are untested."}, "notes": ["The surface stress is rough: in our test on one face of a metal, it went from 0.8 to 1.9 N/m with the mesh and the thickness.", "The cut leaves half of one plane on each side, and a face that ends in a whole plane can have very different values.", "The cut breaks 8.3 Sn–Te (2.75 to 2.84 Å) and 4.2 Ba–Te (3.67 Å) bonds per nm², for the two new faces together.", "The slab is bare and stoichiometric. A learned potential (PET-OMat) chose its cut and starting positions, from which r²SCAN+rVV10 relaxed it. A reconstruction may have been missed, and no other thickness was tried.", "The values leave out spin–orbit coupling."], "caution": "Some of these results are doubtful; see the notes after them.", "values": {"surface_energy_J_per_m2": 0.65, "work_function_eV": 3.77, "tensile_surface_stress_averaged_over_directions_N_per_m": 0.6, "outer_atoms_move_out_from_slab_middle_A": {"Sn": 0.12, "Te": -0.13}}, "structure": {"cell": {"a": 6.897, "b": 24.376, "c": 6.963}, "sites": [["Ba", "8d", 0.0061, 0.0996, 0.011], ["Sn", "4c", 0.3963, 0.25, 0.0873], ["Te", "4c", 0.4902, 0.25, 0.4821], ["Te", "8d", 0.0086, 0.1459, 0.5174], ["Te", "8d", 0.1442, 0.0031, 0.643]], "relaxed_in": "r²SCAN+rVV10", "starting_structure": "a calculated one from the Materials Project", "slab": {"atoms": 32, "thickness_A": 24.4, "surface_cell": {"a": 6.9, "b": 6.96, "gamma": 90.0}}}, "ground_state": {"method": "r²SCAN+rVV10", "program": "dft", "energy_above_hull_meV_per_atom": 5, "magnetic_order": "none"}, "notes_on_the_results": {"notes": ["Relaxing forms new Te–Te bonds of 2.79 Å.", "It moves Te atoms by up to 2.0 Å, so the values are of a face that has rearranged, and may no longer end as it was cut.", "The slab has a gap of 0.13 eV, at whose middle the Fermi level is taken.", "Another cut of this face gives 0.73 J/m², as the mean of its two sides.", "The remaining notes are on the crystal's structure and ground state.", "The crystal lies 5 meV per atom above another structure of this formula, in space group P2_1/c.", "The ground state's bands, in r²SCAN+rVV10, touch or overlap only slightly, and that functional can close a real gap."]}, "run_times": {"this_property": ["The learned potential PET-OMat, first guess at the structure, which DFT may not use (32 atoms): 10 s on 4 vCPUs (AMD EPYC).", "The learned potential PET-OMat, screening and relaxations of candidate slabs, 3 runs (at most 112 atoms): from 2.1 min (1 face) to 9.4 min (13 faces) on 16 vCPUs (AMD EPYC), summing to 14 min.", "r²SCAN+rVV10 relaxation in a fixed cell, 5 runs (cell with vacuum): from 2.3 min (32 atoms, 36 k-points, 7 steps) to 8.3 min (64 atoms, 12 k-points, 12 steps) on 16 vCPUs (AMD EPYC), summing to 21 min.", "r²SCAN+rVV10 single point, 8 runs: from 53 s (32 atoms, 192 k-points) to 4.2 min (64 atoms, 24 k-points, cell with vacuum) on 16 vCPUs (AMD EPYC), summing to 15 min.", "r²SCAN+rVV10 single point with band energies, 2 runs (cell with vacuum): 2.1 min (32 atoms, 64 k-points, bands at 16 k-points) and 4.4 min (64 atoms, 24 k-points, bands at 10 k-points) on 16 vCPUs (AMD EPYC).", "Together these used 15 vCPU-hours.", "These runs were for 5 cuts of its faces together."]}}